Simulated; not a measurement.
{"material": "amorphous Sn₀.₇Hf₀.₃O₂ on GaN", "family": "amorphous insulators on GaN and silicon carbide", "design": {"channel": "GaN", "host": "Sn", "guest": "Hf", "share": 0.3, "nitrogen": 0}, "what": "one cell of amorphous Sn₀.₇Hf₀.₃O₂", "formula": "Hf11Sn25O72", "method": "Quenched from the melt with the learned potential PET-MAD, which also gave the vibrations, and relaxed with its cell in r²SCAN (our DFT code). The gap with vibrations is from one snapshot, so its difference from the gap at rest is noisy. A gap is at Γ. It passes over one filled level for every 20 anions, and up to as many empty ones that are spread over fewer than ten atoms. The optical permittivity is from r²SCAN in VASP.", "check_against_measurements": {"summary": "Barriers for holes were compared with 18 photoemission values from three groups, mostly of simple oxides on GaN. A change of insulator within one group's values was 0.63 eV off, against 1.03 eV for predicting no change, but among the metal oxides alone it was hardly better than predicting no change. Barriers for electrons failed the same check (1.6 eV off, no better than no change), and oxynitrides, the interface's own dipole and the other properties are unchecked.", "properties": {"barrier for holes": {"bar": "missed, with an error in a change of 0.63 eV, where 0.5 was allowed and predicting no change gives 1.03", "least_change_taken_as_resolved": "0.65 eV"}}, "failed": {"barrier for electrons": "an error in a change of 1.63 eV, against a bar of 0.50 and 1.60 for predicting no change"}}, "known_limit": "Against 12 measured cases on GaN and SiC, ten of this method's conduction edges were within about 0.8 eV, as often high as low. MgO's was about 3 eV too low, and that of an oxide of Al and Ti 1.5 eV too high. So a change in the barrier for electrons between insulators was no better than predicting none.", "caveats": ["By our own rule, a cell is partly crystallised if its cations' strongest Bragg peak is over half a perfect crystal's. Glassy ones have 0.15 to 0.4 of it, and some lie between.", "The hybrid's gaps of these glasses can miss those of real films by about 2 eV either way. Silica's is 9.9 eV against a measured 8.9 (Afanas'ev and Stesmans, 2000), and MgO's barriers on GaN are 2.3 eV for holes and 0.1 for electrons, against a measured 1.2 and 2.8 (Supardan and colleagues, 2019)."], "quench_ps": 14.1, "partly_crystallised": false, "density_g_cm3": 6.221, "optical_permittivity_zz": 3.564, "gap_ev": {"r2scan": 2.433, "hse06": 3.473, "dielectric_dependent_pbe0": 4.503, "dielectric_dependent_pbe0_with_vibrations": 4.253}, "cations": {"Hf": {"anions_around": 6.091, "median_bond_angstrom": 2.105}, "Sn": {"anions_around": 5.56, "median_bond_angstrom": 2.051}}, "largest_force_left_ev_angstrom": 0.038, "structure_from_learned_potential": {"lattice_angstrom": [[11.757, 0.0, 0.0], [0.0, 11.757, 0.0], [0.0, 0.0, 11.757]], "sites_fractional": [["Hf", 0.0901, 0.5545, 0.6187], ["O", 0.2496, 0.3407, 0.0545], ["O", 0.1316, 0.659, 0.1153], ["Hf", 0.1672, 0.0754, 0.207], ["O", 0.5643, 0.6939, 0.1541], ["O", 0.9604, 0.1886, 0.9892], ["O", 0.3323, 0.6181, 0.9755], ["Sn", 0.7198, 0.6801, 0.4989], ["O", 0.0177, 0.0336, 0.2556], ["O", 0.8682, 0.0429, 0.4382], ["O", 0.6267, 0.8499, 0.7795], ["O", 0.0113, 0.7885, 0.2497], ["O", 0.7242, 0.5178, 0.5502], ["O", 0.1428, 0.9731, 0.6478], ["Sn", 0.6841, 0.1822, 0.9008], ["Hf", 0.5375, 0.9311, 0.5345], ["Sn", 0.0195, 0.0374, 0.5299], ["O", 0.0759, 0.4511, 0.9973], ["Hf", 0.6289, 0.3474, 0.1748], ["Sn", 0.1977, 0.7928, 0.2279], ["O", 0.6507, 0.5784, 0.7764], ["Hf", 0.4861, 0.9444, 0.8595], ["Sn", 0.9949, 0.5427, 0.8778], ["O", 0.3291, 0.1431, 0.259], ["O", 0.7083, 0.2959, 0.3201], ["O", 0.5792, 0.7556, 0.5653], ["O", 0.9775, 0.1579, 0.6528], ["Sn", 0.2599, 0.532, 0.3829], ["O", 0.9242, 0.2951, 0.3963], ["O", 0.5711, 0.0647, 0.4136], ["O", 0.2307, 0.5691, 0.5424], ["O", 0.0894, 0.4736, 0.3235], ["Sn", 0.9921, 0.7651, 0.0738], ["Sn", 0.3083, 0.3119, 0.2241], ["O", 0.9022, 0.6335, 0.1485], ["Sn", 0.9134, 0.0286, 0.9553], ["O", 0.3746, 0.9087, 0.008], ["O", 0.5517, 0.0937, 0.8605], ["O", 0.5832, 0.8663, 0.9991], ["Sn", 0.0906, 0.3128, 0.3937], ["Hf", 0.0427, 0.8526, 0.7758], ["O", 0.8334, 0.7815, 0.4104], ["Hf", 0.4526, 0.7575, 0.039], ["Sn", 0.7803, 0.4794, 0.7388], ["Sn", 0.4245, 0.0146, 0.3192], ["Sn", 0.9548, 0.7801, 0.5361], ["O", 0.8624, 0.3739, 0.625], ["Sn", 0.1273, 0.2486, 0.6599], ["O", 0.6397, 0.6533, 0.3547], ["O", 0.6877, 0.9865, 0.5889], ["Sn", 0.7267, 0.1317, 0.3895], ["Sn", 0.8159, 0.2151, 0.6676], ["Sn", 0.2928, 0.6697, 0.8126], ["O", 0.2919, 0.4918, 0.2106], ["Sn", 0.4817, 0.7036, 0.3069], ["O", 0.1702, 0.6774, 0.3459], ["O", 0.0019, 0.714, 0.9106], ["O", 0.323, 0.02, 0.8272], ["O", 0.8462, 0.4693, 0.8968], ["O", 0.1239, 0.165, 0.484], ["O", 0.4195, 0.5795, 0.391], ["O", 0.7929, 0.0893, 0.7845], ["O", 0.3568, 0.7442, 0.1882], ["O", 0.832, 0.5385, 0.3363], ["O", 0.1895, 0.1121, 0.0387], ["O", 0.935, 0.9252, 0.6425], ["O", 0.7167, 0.3023, 0.7802], ["O", 0.3788, 0.0122, 0.4951], ["O", 0.9074, 0.914, 0.0838], ["O", 0.754, 0.8181, 0.2019], ["Sn", 0.9941, 0.6125, 0.3085], ["O", 0.447, 0.7587, 0.8607], ["O", 0.5303, 0.9948, 0.1885], ["O", 0.283, 0.1948, 0.667], ["O", 0.0725, 0.7363, 0.654], ["O", 0.0929, 0.384, 0.5651], ["O", 0.3998, 0.6269, 0.6929], ["O", 0.6547, 0.2699, 0.0351], ["O", 0.9878, 0.619, 0.4848], ["O", 0.6767, 0.4997, 0.1446], ["O", 0.2651, 0.3559, 0.3895], ["O", 0.7493, 0.0552, 0.0017], ["O", 0.1049, 0.308, 0.8152], ["O", 0.7268, 0.2355, 0.5257], ["O", 0.938, 0.5599, 0.717], ["O", 0.0687, 0.9902, 0.8817], ["Hf", 0.2216, 0.5227, 0.0647], ["Sn", 0.2233, 0.9614, 0.9512], ["O", 0.1569, 0.5632, 0.7892], ["O", 0.0299, 0.8957, 0.435], ["O", 0.4709, 0.3353, 0.2054], ["O", 0.4458, 0.9307, 0.6815], ["Sn", 0.5496, 0.6993, 0.7284], ["O", 0.2041, 0.8136, 0.8413], ["Sn", 0.7712, 0.9129, 0.715], ["Hf", 0.8951, 0.9256, 0.2964], ["Sn", 0.3032, 0.0294, 0.6513], ["Hf", 0.7358, 0.639, 0.2103], ["O", 0.7635, 0.04, 0.2494], ["O", 0.8789, 0.8901, 0.8475], ["O", 0.1423, 0.8848, 0.0885], ["O", 0.4849, 0.856, 0.3792], ["Hf", 0.6743, 0.9478, 0.1237], ["O", 0.8071, 0.7502, 0.6329], ["O", 0.2606, 0.9436, 0.2809], ["Sn", 0.8018, 0.3955, 0.4499], ["Sn", 0.1113, 0.2666, 0.9779], ["O", 0.1373, 0.2458, 0.2364]]}, "structure_after_r2scan": {"lattice_angstrom": [[11.825, -0.044, -0.028], [-0.044, 11.569, 0.116], [-0.028, 0.116, 11.87]], "sites_fractional": [["Hf", 0.0936, 0.5532, 0.6197], ["O", 0.2485, 0.3419, 0.0576], ["O", 0.1285, 0.6581, 0.1198], ["Hf", 0.1676, 0.0747, 0.2035], ["O", 0.5645, 0.6984, 0.1577], ["O", 0.962, 0.1885, 0.9847], ["O", 0.3284, 0.6188, 0.9787], ["Sn", 0.7147, 0.68, 0.5011], ["O", 0.0195, 0.0319, 0.2536], ["O", 0.8682, 0.0428, 0.4362], ["O", 0.6269, 0.8484, 0.7822], ["O", 0.0107, 0.7883, 0.251], ["O", 0.7237, 0.5147, 0.5497], ["O", 0.1423, 0.9748, 0.6484], ["Sn", 0.6846, 0.1857, 0.9006], ["Hf", 0.5368, 0.9326, 0.5355], ["Sn", 0.0172, 0.0363, 0.53], ["O", 0.0749, 0.4488, 0.9954], ["Hf", 0.6286, 0.347, 0.1731], ["Sn", 0.1982, 0.7924, 0.2274], ["O", 0.6504, 0.5742, 0.7711], ["Hf", 0.4858, 0.9466, 0.8586], ["Sn", 0.9944, 0.5425, 0.8759], ["O", 0.3302, 0.1433, 0.2552], ["O", 0.7095, 0.2972, 0.3191], ["O", 0.5776, 0.7557, 0.5686], ["O", 0.9766, 0.1567, 0.6514], ["Sn", 0.2605, 0.5322, 0.3849], ["O", 0.9255, 0.2954, 0.3987], ["O", 0.5719, 0.0658, 0.4124], ["O", 0.2322, 0.5697, 0.5426], ["O", 0.0891, 0.4732, 0.3209], ["Sn", 0.992, 0.7646, 0.0751], ["Sn", 0.3093, 0.3144, 0.2262], ["O", 0.9005, 0.6326, 0.1505], ["Sn", 0.9116, 0.028, 0.9493], ["O", 0.3734, 0.9097, 0.0051], ["O", 0.5531, 0.0977, 0.8564], ["O", 0.5812, 0.8709, 0.9999], ["Sn", 0.0912, 0.311, 0.3925], ["Hf", 0.0435, 0.8519, 0.775], ["O", 0.8304, 0.7807, 0.4131], ["Hf", 0.4523, 0.7585, 0.041], ["Sn", 0.7823, 0.4791, 0.7359], ["Sn", 0.4246, 0.0152, 0.32], ["Sn", 0.9514, 0.7764, 0.5383], ["O", 0.866, 0.3739, 0.6246], ["Sn", 0.1276, 0.2458, 0.659], ["O", 0.6384, 0.6528, 0.3565], ["O", 0.6875, 0.9865, 0.5905], ["Sn", 0.7276, 0.132, 0.3887], ["Sn", 0.8161, 0.2139, 0.6671], ["Sn", 0.2934, 0.6693, 0.8155], ["O", 0.2915, 0.4948, 0.2118], ["Sn", 0.4817, 0.7044, 0.3072], ["O", 0.1715, 0.6784, 0.3479], ["O", 0.0054, 0.7135, 0.9135], ["O", 0.3231, 0.0209, 0.824], ["O", 0.8452, 0.4697, 0.8942], ["O", 0.1237, 0.1629, 0.4839], ["O", 0.4196, 0.5787, 0.3929], ["O", 0.7945, 0.0888, 0.7872], ["O", 0.357, 0.7457, 0.1887], ["O", 0.832, 0.5384, 0.338], ["O", 0.1909, 0.1134, 0.0356], ["O", 0.9331, 0.9232, 0.6425], ["O", 0.7177, 0.3037, 0.7767], ["O", 0.3797, 0.015, 0.4947], ["O", 0.9091, 0.9138, 0.0794], ["O", 0.7551, 0.8199, 0.2025], ["Sn", 0.9941, 0.6126, 0.3105], ["O", 0.4492, 0.7561, 0.8641], ["O", 0.5293, 0.9944, 0.1904], ["O", 0.2838, 0.1969, 0.6603], ["O", 0.0721, 0.7368, 0.6534], ["O", 0.0943, 0.3832, 0.5636], ["O", 0.3982, 0.6281, 0.6969], ["O", 0.65, 0.2708, 0.0333], ["O", 0.9892, 0.616, 0.4851], ["O", 0.6754, 0.5025, 0.1433], ["O", 0.2652, 0.3545, 0.3902], ["O", 0.7504, 0.0578, 0.0021], ["O", 0.1107, 0.3046, 0.8128], ["O", 0.729, 0.234, 0.525], ["O", 0.9399, 0.5602, 0.716], ["O", 0.0681, 0.9897, 0.8802], ["Hf", 0.2181, 0.5229, 0.0675], ["Sn", 0.2229, 0.9629, 0.9488], ["O", 0.158, 0.5632, 0.789], ["O", 0.0269, 0.8941, 0.4367], ["O", 0.4716, 0.3379, 0.2063], ["O", 0.4464, 0.9319, 0.6814], ["Sn", 0.5483, 0.6981, 0.7316], ["O", 0.2045, 0.8138, 0.8403], ["Sn", 0.7709, 0.909, 0.7154], ["Hf", 0.8954, 0.9261, 0.2976], ["Sn", 0.3035, 0.0297, 0.6491], ["Hf", 0.7356, 0.6398, 0.2135], ["O", 0.7636, 0.0412, 0.2495], ["O", 0.8794, 0.886, 0.8456], ["O", 0.1439, 0.8864, 0.0884], ["O", 0.4831, 0.8554, 0.3828], ["Hf", 0.6728, 0.9505, 0.1249], ["O", 0.8041, 0.7458, 0.6338], ["O", 0.2601, 0.9434, 0.2821], ["Sn", 0.8033, 0.395, 0.4503], ["Sn", 0.1128, 0.2672, 0.9754], ["O", 0.1383, 0.2446, 0.2381]]}, "run_times": ["r²SCAN and HSE06 on the channel's crystal in our DFT code (4 atoms): 11 s on 16 vCPUs (Intel Xeon).", "melt, quench and vibrations of the glass with PET-MAD, 6 runs (108 atoms): 1,080 to 2,006 s each on 4 vCPUs (AMD EPYC, Intel Xeon).", "r²SCAN relaxation of the glass in our DFT code, 6 runs (108 atoms): 212 to 473 s each on 16 vCPUs (Intel Xeon).", "levels of the glass in our DFT code, once with HSE06 and twice with dielectric-dependent PBE0, 6 runs (108 atoms): 682 to 1,866 s each on 16 vCPUs (Intel Xeon).", "melt and quench of the insulator on the channel with PET-MAD, 10 runs (288 atoms): 807 to 1,310 s each on 16 vCPUs (AMD EPYC, Intel Xeon).", "r²SCAN relaxation of the stack in our DFT code, 10 runs (378 atoms): 413 to 1,434 s each on 16 vCPUs (Intel Xeon)."]}